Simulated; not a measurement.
{"material": "amorphous SiO₂/largely crystalline HfO₂ with an oxide layer of 50% Ge and 50% Nb", "family": "dipole layers between amorphous silica and largely crystalline hafnia", "design": {"dopant": "Nb", "codopant": "Ge", "share": 50}, "added_cations_1e14_per_cm2": {"Ge": 3.63, "Nb": 3.63}, "method": "Learned potentials made this structure. NEP89 quenched the two films, and PET-MAD relaxed them, and then, with every mass set to 25 u, melted the middle of the stack at 5000 K, held it at 3200 K for 4.5 ps, cooled it to 1400 K in 9 ps and then to 100 K, and relaxed it. r²SCAN at 500 eV (PAW, Γ point, dipole correction) then relaxed it for up to 12 steps, towards 0.12 eV/Å. Atoms tagged 0 stayed where the potentials put them, and those tagged 2 moved as one body. The undoped stacks' and crystalline oxides' values were calculated beforehand in the DFT code, with the same PAW files. A threshold shift is the vacuum step of a blank, which is the same stack with a layer of HfO₂, less this stack's.", "check_against_measurements": "This method missed its check: for six elements, differences between mean shifts were 0.32 V off, where 0.25 was allowed and predicting no change gives 0.44. That supports a large change's direction, and not its size. The other quantities are unchecked. No measured shift was compared for Ge. No measured shift was compared for Nb.", "limits": "There is no silicon channel, gate metal or fixed charge, and the layer was put at the interface by hand. The potentials have no explicit long-range electrostatics. PET-MAD's energies favour large dipoles more than r²SCAN's do, so it probably exaggerates differences between layers. The slab's free faces can set its gap. The melt's height is fixed by an assumed volume for each oxide, which the added thickness mostly repeats.", "note": "This is one small glass. Its step scatters from glass to glass by 0.6 to 1.2 V, depending on the layer, so only the mean of many is a prediction. A state's shares are as the DFT code divides it among the atoms, and another division would give other shares.", "zero_of_the_shifts": "The blank only adds HfO₂ to HfO₂, which should shift nothing, yet its vacuum step lies 0.26 ± 0.05 V from that of the stack with no layer, for an unknown cause. So the zero of these shifts is unsure by about that much, and those from the blank were mostly more negative than the measured ones. This layer's mean shift is negative from the blank and positive from the stack with no layer, so the calculation doesn't show which way it moves a threshold.", "threshold_shift_of_all_cells_V": {"mean": -0.135, "standard_error": 0.064, "cells": 125, "mean_from_the_stack_with_no_layer": 0.124}, "r2SCAN": {"vacuum_step_hafnia_less_silica_eV": -0.579, "slab_gap_eV": 3.129, "highest_filled_state_shares": {"Si": 0.0, "O": 0.96, "Hf": 0.04, "Nb": 0.0, "Ge": 0.0}, "lowest_empty_state_shares": {"Si": 0.03, "O": 0.32, "Hf": 0.02, "Nb": 0.62, "Ge": 0.01}, "threshold_shift_V": -1.287, "largest_force_left_eV_per_angstrom": 0.098, "dopants": {"Ge": {"effective_coordination_number": 3.98, "oxygen_bond_angstrom": 1.761, "share_of_its_oxygens_on_Si": 0.33, "share_of_its_oxygens_on_Hf": 0.4}, "Nb": {"effective_coordination_number": 4.44, "oxygen_bond_angstrom": 1.903, "share_of_its_oxygens_on_Si": 0.45, "share_of_its_oxygens_on_Hf": 0.4}}, "Si_O_Si_bridges": 41, "oxygens_on_one_Si": 14, "O_O_bonds": 0}, "structure_from_the_learned_potentials": {"cell_angstrom": [10.5, 10.5, 30.0], "elements": "Si O O O O Si O Si O O O O O O O O Si O O O O Si Si O Si Si Si Si O O O O O O O O O Si O O O Si Si O O O Si O Si Si Si Si O O Si O O O O O O O Si Si O O Si Si O Si O O O O O O O Hf O O O O O O Hf Hf Hf Hf Hf Hf Hf O O Hf Hf Hf Hf Hf Hf Hf Hf Hf Hf O O O O O Hf O O O Hf O O Hf O O O O O O O O O O O O O Hf O O Hf O O O O O Hf O O O O O O Nb O O O O O Ge Ge O O Nb O Ge O O O O O Ge Nb O Nb O O O", "tags": "00000110011001011111111110001000100000011011111001110100100101001111111022111212111212111222212111111221221221112122111222122212221122221112211211111111111111111111111111", "positions_angstrom": [[9.438, 1.567, 7.581], [3.667, 6.087, 7.74], [10.252, 8.343, 5.96], [7.912, 2.169, 7.734], [0.241, 3.894, 8.862], [1.418, 7.091, 11.414], [5.397, 10.063, 13.668], [0.986, 3.529, 7.489], [6.335, 0.138, 7.495], [4.491, 5.408, 12.009], [5.234, 2.204, 16.943], [3.45, 8.221, 9.264], [4.907, 9.695, 5.604], [1.338, 2.613, 10.91], [9.073, 8.654, 8.46], [1.023, 4.364, 13.092], [0.256, 5.052, 14.337], [7.993, 3.934, 9.532], [9.834, 4.37, 11.172], [4.242, 6.768, 14.073], [1.578, 5.527, 10.917], [6.613, 7.046, 10.907], [8.93, 0.936, 12.269], [0.33, 3.847, 15.416], [9.457, 4.642, 9.618], [6.342, 1.71, 7.851], [2.511, 9.424, 8.674], [1.383, 8.343, 6.164], [4.148, 2.828, 14.775], [2.467, 2.821, 7.611], [5.47, 8.047, 7.544], [5.261, 2.635, 7.034], [9.151, 1.592, 13.763], [9.355, 0.16, 6.8], [1.267, 4.969, 6.815], [10.402, 2.577, 6.725], [9.43, 6.233, 9.2], [3.481, 10.419, 6.015], [10.253, 1.352, 8.975], [1.834, 10.494, 9.774], [5.618, 6.691, 9.649], [2.72, 5.62, 6.494], [3.248, 9.301, 15.648], [7.055, 5.698, 11.687], [6.186, 1.831, 9.435], [5.628, 7.826, 11.997], [0.902, 4.123, 11.485], [7.583, 8.795, 6.215], [6.082, 9.27, 6.68], [7.126, 2.786, 10.348], [4.265, 6.957, 12.455], [9.376, 7.728, 9.737], [2.229, 6.995, 5.73], [10.338, 0.578, 11.516], [9.071, 9.065, 6.871], [2.196, 9.582, 5.445], [2.963, 7.547, 11.708], [1.453, 8.596, 7.77], [3.56, 4.339, 5.827], [7.994, 7.863, 10.63], [3.37, 10.364, 7.656], [0.37, 7.917, 10.418], [4.518, 7.212, 8.553], [3.714, 2.834, 6.514], [7.455, 2.688, 15.548], [6.269, 4.071, 13.63], [8.458, 1.447, 15.244], [5.91, 4.637, 12.193], [0.492, 10.016, 15.345], [0.74, 1.154, 10.275], [8.119, 1.942, 11.301], [3.457, 1.497, 5.584], [0.277, 9.807, 22.528], [3.782, 2.033, 22.737], [6.9, 7.428, 14.673], [7.624, 0.048, 15.212], [7.25, 1.058, 18.809], [7.28, 0.561, 24.117], [8.725, 3.312, 20.766], [7.276, 9.807, 22.53], [5.56, 3.343, 20.882], [5.597, 5.892, 20.528], [2.224, 3.398, 20.87], [5.528, 6.968, 24.548], [7.197, 4.673, 20.54], [3.78, 0.56, 24.116], [7.464, 5.067, 17.404], [7.347, 10.13, 20.369], [2.178, 7.293, 18.226], [2.028, 8.398, 23.013], [9.029, 3.152, 23.033], [9.027, 4.526, 24.502], [2.03, 1.711, 24.552], [8.89, 7.794, 18.684], [5.529, 8.398, 23.012], [0.418, 9.739, 20.32], [2.203, 2.082, 19.308], [5.445, 2.032, 19.089], [5.294, 7.456, 19.295], [3.822, 4.629, 20.482], [3.715, 9.963, 20.418], [7.278, 5.818, 24.127], [3.778, 5.818, 24.127], [5.379, 8.631, 20.923], [9.028, 6.967, 24.548], [5.527, 9.772, 24.48], [5.536, 0.609, 20.598], [2.026, 4.526, 24.501], [5.53, 3.15, 23.034], [3.859, 3.401, 18.943], [2.08, 8.647, 20.89], [1.956, 0.639, 20.668], [0.278, 5.817, 24.126], [8.051, 10.08, 12.503], [3.776, 4.558, 22.548], [0.279, 0.561, 24.116], [6.933, 3.624, 18.753], [3.216, 0.352, 15.961], [7.044, 8.655, 19.02], [0.277, 4.559, 22.546], [5.528, 4.526, 24.501], [7.279, 4.56, 22.546], [9.046, 8.62, 20.679], [0.279, 2.036, 22.737], [9.031, 9.77, 24.481], [2.027, 6.967, 24.546], [2.084, 8.431, 16.486], [3.779, 7.281, 22.731], [0.278, 7.281, 22.729], [9.029, 8.397, 23.013], [0.345, 2.734, 18.845], [9.14, 9.269, 17.41], [2.03, 3.15, 23.033], [9.03, 1.71, 24.555], [7.278, 7.281, 22.73], [7.28, 2.036, 22.738], [9.256, 0.624, 20.224], [5.948, 4.827, 16.032], [8.838, 2.298, 19.081], [5.531, 1.71, 24.555], [2.03, 9.773, 24.481], [9.402, 8.298, 14.489], [8.084, 5.95, 19.218], [3.774, 9.806, 22.528], [2.635, 8.982, 14.156], [4.932, 6.694, 15.858], [8.716, 6.554, 16.717], [9.483, 1.409, 16.557], [0.865, 0.156, 18.37], [1.122, 5.476, 17.889], [9.155, 3.915, 17.555], [8.56, 6.886, 14.977], [10.385, 10.374, 16.935], [6.074, 6.682, 17.552], [3.357, 6.272, 19.484], [6.939, 9.377, 13.893], [3.776, 0.856, 18.842], [5.828, 3.281, 15.143], [2.194, 2.637, 17.089], [0.414, 7.972, 18.97], [0.743, 7.47, 12.838], [3.478, 6.266, 16.764], [0.922, 6.354, 15.109], [3.632, 1.992, 16.258], [0.564, 3.89, 17.267], [9.171, 5.456, 14.142], [0.908, 8.229, 14.587], [4.687, 8.61, 15.977], [5.919, 3.43, 11.17], [3.74, 8.642, 18.766]]}, "structure_after_r2SCAN": {"cell_angstrom": [10.5, 10.5, 30.0], "elements": "Si O O O O Si O Si O O O O O O O O Si O O O O Si Si O Si Si Si Si O O O O O O O O O Si O O O Si Si O O O Si O Si Si Si Si O O Si O O O O O O O Si Si O O Si Si O Si O O O O O O O Hf O O O O O O Hf Hf Hf Hf Hf Hf Hf O O Hf Hf Hf Hf Hf Hf Hf Hf Hf Hf O O O O O Hf O O O Hf O O Hf O O O O O O O O O O O O O Hf O O Hf O O O O O Hf O O O O O O Nb O O O O O Ge Ge O O Nb O Ge O O O O O Ge Nb O Nb O O O", "tags": "00000110011001011111111110001000100000011011111001110100100101001111111022111212111212111222212111111221221221112122111222122212221122221112211211111111111111111111111111", "positions_angstrom": [[9.438, 1.567, 7.581], [3.667, 6.087, 7.74], [10.252, 8.343, 5.96], [7.912, 2.169, 7.734], [0.241, 3.894, 8.862], [1.356, 7.066, 11.486], [5.286, 9.953, 13.75], [0.986, 3.529, 7.489], [6.335, 0.138, 7.495], [4.431, 5.412, 11.995], [5.09, 2.053, 17.071], [3.45, 8.221, 9.264], [4.907, 9.695, 5.604], [1.252, 2.579, 10.966], [9.073, 8.654, 8.46], [0.85, 4.271, 13.17], [0.057, 4.922, 14.421], [7.978, 3.934, 9.52], [9.782, 4.373, 11.166], [4.174, 6.716, 14.105], [1.538, 5.489, 11.037], [6.569, 7.033, 10.935], [8.832, 0.883, 12.282], [0.132, 3.708, 15.486], [9.447, 4.64, 9.607], [6.342, 1.71, 7.851], [2.511, 9.424, 8.674], [1.383, 8.343, 6.164], [4.03, 2.69, 14.862], [2.467, 2.821, 7.611], [5.47, 8.047, 7.544], [5.261, 2.635, 7.034], [9.052, 1.513, 13.79], [9.355, 0.16, 6.8], [1.267, 4.969, 6.815], [10.402, 2.577, 6.725], [9.43, 6.233, 9.2], [3.481, 10.419, 6.015], [10.253, 1.352, 8.975], [1.801, 10.474, 9.78], [5.596, 6.683, 9.661], [2.72, 5.62, 6.494], [3.048, 9.195, 15.788], [6.996, 5.695, 11.745], [6.188, 1.817, 9.433], [5.579, 7.809, 12.03], [0.824, 4.086, 11.554], [7.583, 8.795, 6.215], [6.082, 9.27, 6.68], [7.105, 2.796, 10.347], [4.202, 6.943, 12.497], [9.349, 7.722, 9.749], [2.229, 6.995, 5.73], [10.237, 0.53, 11.508], [9.071, 9.065, 6.871], [2.196, 9.582, 5.445], [2.899, 7.547, 11.754], [1.453, 8.596, 7.77], [3.56, 4.339, 5.827], [7.954, 7.831, 10.626], [3.37, 10.364, 7.656], [0.327, 7.892, 10.466], [4.518, 7.212, 8.553], [3.714, 2.834, 6.514], [7.3, 2.557, 15.551], [6.111, 3.975, 13.612], [8.341, 1.335, 15.262], [5.835, 4.621, 12.191], [0.302, 9.875, 15.424], [0.689, 1.12, 10.305], [8.066, 1.949, 11.331], [3.457, 1.497, 5.584], [0.12, 9.639, 22.642], [3.624, 1.865, 22.85], [6.74, 7.366, 14.775], [7.534, -0.076, 15.216], [7.111, 0.912, 18.937], [7.123, 0.393, 24.23], [8.57, 3.172, 20.878], [7.119, 9.639, 22.643], [5.409, 3.183, 20.994], [5.429, 5.729, 20.631], [2.066, 3.229, 20.979], [5.371, 6.8, 24.661], [7.026, 4.516, 20.651], [3.622, 0.391, 24.229], [7.286, 4.898, 17.504], [7.196, 9.97, 20.484], [2.006, 7.136, 18.337], [1.871, 8.23, 23.126], [8.872, 2.983, 23.146], [8.87, 4.357, 24.615], [1.872, 1.543, 24.666], [8.717, 7.634, 18.761], [5.371, 8.23, 23.126], [0.253, 9.57, 20.431], [2.04, 1.927, 19.42], [5.292, 1.861, 19.194], [5.135, 7.293, 19.407], [3.663, 4.464, 20.591], [3.554, 9.799, 20.526], [7.12, 5.65, 24.24], [3.62, 5.65, 24.24], [5.221, 8.46, 21.031], [8.87, 6.799, 24.661], [5.37, 9.604, 24.593], [5.381, 0.44, 20.703], [1.869, 4.357, 24.615], [5.372, 2.982, 23.147], [3.708, 3.238, 19.062], [1.915, 8.475, 20.993], [1.789, 0.471, 20.764], [0.121, 5.649, 24.239], [7.919, 10.05, 12.503], [3.619, 4.39, 22.661], [0.122, 0.393, 24.229], [6.766, 3.473, 18.859], [3.013, 0.255, 16.066], [6.887, 8.498, 19.131], [0.12, 4.391, 22.66], [5.371, 4.358, 24.614], [7.122, 4.392, 22.66], [8.884, 8.464, 20.781], [0.121, 1.868, 22.85], [8.874, 9.602, 24.594], [1.87, 6.799, 24.659], [1.881, 8.321, 16.615], [3.621, 7.113, 22.844], [0.12, 7.113, 22.842], [8.871, 8.229, 23.126], [0.193, 2.594, 18.931], [8.968, 9.119, 17.487], [1.873, 2.982, 23.146], [8.872, 1.542, 24.668], [7.121, 7.113, 22.843], [7.123, 1.868, 22.852], [9.1, 0.475, 20.359], [5.823, 4.721, 16.052], [8.695, 2.15, 19.213], [5.374, 1.542, 24.668], [1.872, 9.604, 24.594], [9.232, 8.148, 14.506], [7.896, 5.802, 19.305], [3.616, 9.638, 22.641], [2.471, 8.858, 14.287], [4.776, 6.611, 15.941], [8.535, 6.411, 16.801], [9.336, 1.289, 16.594], [0.669, 0.015, 18.462], [0.941, 5.328, 17.944], [8.977, 3.759, 17.65], [8.38, 6.762, 15.065], [10.201, 10.242, 17.021], [5.884, 6.526, 17.639], [3.198, 6.091, 19.552], [6.835, 9.27, 13.898], [3.611, 0.693, 18.963], [5.702, 3.202, 15.132], [2.056, 2.533, 17.177], [0.239, 7.814, 19.07], [0.646, 7.404, 12.895], [3.288, 6.15, 16.783], [0.722, 6.233, 15.171], [3.508, 1.879, 16.364], [0.391, 3.73, 17.34], [8.973, 5.323, 14.225], [0.738, 8.112, 14.674], [4.485, 8.505, 16.111], [5.874, 3.462, 11.116], [3.58, 8.48, 18.879]]}, "run_times": ["melt and quench of 2 cells with the learned potential PET-MAD, 64 runs (170 atoms): 2,487 to 5,472 s each on 4 vCPUs (AMD EPYC, Intel Xeon).", "r²SCAN relaxation, 128 runs (170 atoms): 121 to 1,749 s each on 16 vCPUs (AMD EPYC, Intel Xeon).", "HSE06 single point, 4 runs (170 atoms): 461 to 986 s each on 16 vCPUs (AMD EPYC, Intel Xeon)."]}